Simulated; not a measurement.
{"formula": "Ba2CaF6", "space_group": "Immm", "property": "orbital make-up of the electronic states", "method": {"name": "r²SCAN, with Löwdin's projections of the states", "program": "our DFT code", "known_error": "In our tests on 61 crystals, our DFT code and VASP agreed within 0.05 eV on a centre and 1 point on a share nine times in ten, but another choice of orbitals often changes a share by 10 to 60% of itself, and typically moves a centre by 0.1 eV, or by 0.3 for an early metal's d and 0.7 for a metal's p."}, "notes": ["Our DFT code projects the states on free atoms' orbitals, made orthogonal by Löwdin's method, and our own script averages over energy, so counts and shares are approximate.", "A shell's centre is the mean energy of the middle 80% of its filled states, over all its element's atoms, and its marks are the means around their 10% and 90% points. Its count includes its share of the bonds, so a formally empty shell has one too.", "What a shell has below the lowest energy that is counted, as in the 2s bands of N, O and F, is left out, so its count can be short.", "Energies are from the valence-band top, and states are counted down to −12 eV, or −17 for Ba 5p. A shell may have gaps between its marks, so its centre is a mean and needn't be a level. Weight in a distant band can pull a mark far out, and the centre too.", "The shares of the highest filled and the lowest empty state are means over any states that are degenerate with them. Those within 0.3 eV can differ, since a flatter band nearby can outweigh that state.", "The empty d shells of Ba and Ca are projected on for the shares, and not for the counts.", "The d shells of Ba and Ca are wide enough to take in part of the neighbours' states, so their weight in the filled states can be too high.", "These states are calculated without spin–orbit coupling, which would split Ba 5p.", "The remaining notes are on the crystal's structure and ground state.", "The gap of a halide in r²SCAN is typically 25 to 35% too narrow, by our tests."], "caution": "Some of these results are doubtful; see the notes after them.", "structure": {"cell": {"a": 4.219, "b": 5.993, "c": 12.493}, "sites": [["Ba", "4i", 0, 0, 0.3368], ["Ca", "2a", 0, 0, 0], ["F", "4h", 0, 0.278, 0.5], ["F", "8l", 0, 0.2347, 0.1536]], "relaxed_in": "r²SCAN", "starting_structure": "a calculated one from the Alexandria database"}, "values": {"filled_shells": {"Ba 5p": {"electrons_per_atom": 5.9, "centre_eV": -8.27, "lower_mark_eV": -8.4, "upper_mark_eV": -6.6}, "F 2p": {"electrons_per_atom": 5.8, "centre_eV": -0.95, "lower_mark_eV": -1.7, "upper_mark_eV": -0.2}}, "shares_within_0.3_eV_of_the_valence_band_top_percent": {"F 2p": 95, "Ba 5d": 1, "the rest": 3}, "shares_within_0.3_eV_of_the_conduction_band_bottom_percent": {"Ba 5d": 4, "F 2p": 2, "Ca 3d": 1, "the rest": 93}, "shares_of_the_highest_filled_state_percent": {"F 2p": 96, "the rest": 3}, "shares_of_the_lowest_empty_state_percent": {"Ba 5d": 2, "Ca 3d": 1, "the rest": 97}}, "ground_state": {"method": "r²SCAN", "program": "our DFT code", "energy_above_hull_meV_per_atom": 43, "magnetic_order": "none"}, "notes_on_the_results": {"notes": ["The highest energy at which Ba 5p holds most of the states is −7.98 eV, and the next band begins 5.90 eV above that.", "The rest of the states lies in shells that aren't named, such as most elements' outer s, or in no orbital, as between the atoms. At the conduction-band bottom it is so large that the named shells are a poor description. Most metals' empty p shells aren't projected on, so their neighbours' counts and shares take in part of that weight."]}, "run_times": {"this_property": ["Our DFT code, r²SCAN single point with density of states, 2 runs (9 atoms, 7×7×7 k-mesh, 14×14×14 k-mesh for the density of states): 19 to 23 s each on 16 vCPUs (AMD EPYC).", "Of these, the runs added for the analysis of the shells (methods run: r²SCAN) used 5.1 vCPU-minutes.", "Of these, the runs added for the analysis of the band edges (methods run: r²SCAN) used 6.1 vCPU-minutes.", "A calculation may also rest on runs that weren't added for it."]}}